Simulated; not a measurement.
{"formula": "NH6AsO4", "space_group": "I-42d", "property": "the electronic and static permittivities, Born charges and optical vibrations at Γ", "method": {"name": "a repeat of the dielectric response, starting from the crystal as relaxed in r²SCAN", "program": "VASP 6.6.1", "run_in": "r²SCAN", "the_first_calculation_was_run_in": "r²SCAN", "as_run": ["VASP calculated the response to a field from finite fields, and the vibrations at Γ from displacements in r²SCAN, for the crystal as our DFT code relaxed it."], "by_quantity": ["birefringence: r²SCAN, of the electrons alone, at long wavelengths; in size", "refractive index: r²SCAN, of the electrons alone, at long wavelengths"], "the_first_calculation_in_general": "Perturbation theory gives the electronic permittivity and, except in most magnets, the Born charges. Where it can't take the ground state's functional, another stands in. Harmonic vibrations give the ions' part. Against measurements, r²SCAN's electronic permittivity was typically 5% off (HSE06's 2%), at worst 31% high or 66% low, and the top frequency 3%. Across 120 crystals, r²SCAN's static permittivity was typically 4% off below 20, and 21% above. Our DFT code gives the electrons' response and force constants. A repeat uses VASP. Our own scripts take slopes where runs give only forces or Berry phases, impose symmetry and sum rules, find the modes, and apply Gonze and Lee's formulas.", "caveats": ["VASP's response to a field is on a fixed k-mesh, and unlike our DFT code's has no test of its own error.", "In the real crystal, the H of each of the shortest hydrogen bonds lies in one of two places at random. Here it lies midway between them."]}, "notes": ["VASP calculated the response to a field from finite fields, and the vibrations at Γ from displacements in r²SCAN, for the crystal as our DFT code relaxed it.", "VASP's response to a field is on a fixed k-mesh, and unlike our DFT code's has no test of its own error. We set its finite fields up to 2.5 times as strong as those from which VASP warns of tunnelling."], "caution": "Some of these results are doubtful; see the notes after them.", "values": {"electronic_permittivity": 2.46, "static_permittivity": null, "refractive_index": 1.569, "birefringence": 0.087, "lowest_optical_vibration_at_Γ_in_cm⁻¹": -560, "highest_vibration_at_Γ_without_the_longitudinal_shift_in_cm⁻¹": 3268, "highest_vibration_at_Γ_with_the_longitudinal_shift_in_cm⁻¹": 3315}, "structure": {"cell": {"a": 7.583, "c": 7.797}, "sites": [["N", "4a", 0, 0, 0], ["H", "8d", 0.3452, 0.25, 0.125], ["H", "16e", 0.0194, 0.6104, 0.3245], ["As", "4b", 0, 0, 0.5], ["O", "16e", 0.0916, 0.6604, 0.8718]], "relaxed_in": "r²SCAN", "starting_structure": "a calculated one from the Materials Project"}, "notes_on_the_results": {"notes": ["Electronic permittivity ε∞, with the ions held: 2.55 in the plane of a and b and 2.28 along c, with a mean of 2.46. Well below the gap and above the vibrations, the mean gives a refractive index of 1.569, and the birefringence is 0.087, with the lower index for a field along c.", "Born charges in e, as means over directions: N −0.73, H1 +1.07 (principal values +0.18, +0.19 and +2.83), H2 +0.52 (principal values +0.22, +0.29 and +1.05), As +3.13, O −1.65 (principal values −2.55, −1.52 and −0.88).", "The static permittivity is too unsure to count as a result. A vibration at Γ is imaginary, at 560i cm⁻¹, so in r²SCAN the crystal would distort, unless zero-point motion or heat holds it. The ions' response holds only at a minimum. Moving the atoms along the vibration at 560i cm⁻¹ would lower the space group to Fdd2. From the electrons and the real vibrations alone, the static permittivity would be 10.7 in the plane of a and b and 4.93 along c, with a mean of 8.79.", "Optical vibrations at Γ, without the longitudinal shift, run from 560i to 3268 cm⁻¹, and number 69. Other imaginary ones lie at 556i cm⁻¹. The lowest one's kinetic energy is 64% H, 18% As and 17% O, and the highest one's 91% H. With the field that a long polar wave brings, the highest frequency in any direction is 3315 cm⁻¹.", "By site, the lowest vibration's kinetic energy is 63% H1, 18% As and 17% O.", "VASP gives no static permittivity. The ions' response is given only at a minimum."], "on_the_method": {"caveats": ["The static permittivity is too unsure to count as a result. A vibration at Γ is imaginary, at 560i cm⁻¹, so in r²SCAN the crystal would distort, unless zero-point motion or heat holds it.", "Other imaginary ones lie at 556i cm⁻¹."]}}, "run_times": {"this_calculation": ["VASP, r²SCAN finite-field permittivity and Born charges with their ground state (24 atoms, 3×3×3 k-mesh): 17 min on 16 vCPUs (AMD EPYC).", "VASP, r²SCAN forces in one displaced cell for Γ phonons, 24 runs (24 atoms, 45 k-points): 67 s to 3.4 min each on 16 vCPUs, summing to 46 min.", "Together these used 17 vCPU-hours."]}}